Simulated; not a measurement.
{"formula": "Fe2(C2O4)(HPO4)2·4H2O", "space_group": "P2_1/c", "property": "Bader charges", "method": {"name": "r²SCAN+U+rVV10 (U = 2.5 eV on Fe), with Bader's analysis of the density", "program": "our DFT code", "known_error": "In our tests on over 100 crystals, our DFT code's and VASP's mean charges of an element differed by 0.01 e in the median, and by about 0.3 e at most, in perchlorates, where our DFT code's match a calculation with all the electrons."}, "notes": ["Sites are numbered by element in the order of the structure's list, and are given only where an element's atoms differ by 0.05 e or more.", "A Bader charge is not an oxidation state: in a salt it's usually smaller, and in an alloy it also counts how the atoms share the space.", "Our own script averages the atoms' charges, and gives any maximum of the density on a bond between two like atoms of a non-metal or metalloid to those atoms.", "The remaining notes are on the crystal's structure and ground state.", "In our tests on oxides, the gap in r²SCAN with a U missed measured ones by 0.5 eV on average, and was about as often too wide as too narrow.", "r²SCAN+U+rVV10 can choose the wrong magnetic order, or give one to a crystal that really has none."], "structure": {"cell": {"a": 8.035, "b": 6.553, "c": 12.183, "beta": 110.7}, "sites": [["Fe", "4e", 0.1768, 0.1847, 0.4046], ["H", "4e", 0.1019, 0.5703, 0.3491], ["H", "4e", 0.1711, 0.5436, 0.4901], ["H", "4e", 0.2537, 0.4962, 0.6793], ["H", "4e", 0.3489, 0.6962, 0.1819], ["H", "4e", 0.4227, 0.52, 0.6502], ["C", "4e", 0.4571, 0.6024, 0.9741], ["P", "4e", 0.1909, 0.0739, 0.674], ["O", "4e", 0.0552, 0.5748, 0.1918], ["O", "4e", 0.1041, 0.0196, 0.9135], ["O", "4e", 0.1326, 0.1538, 0.5498], ["O", "4e", 0.2284, 0.2473, 0.2601], ["O", "4e", 0.2935, 0.599, 0.9146], ["O", "4e", 0.3059, 0.9188, 0.1338], ["O", "4e", 0.3715, 0.5478, 0.2054], ["O", "4e", 0.4434, 0.2447, 0.0042]], "relaxed_in": "r²SCAN+U+rVV10 (U = 2.5 eV on Fe)", "starting_structure": "a measured one from the Crystallography Open Database"}, "values": {"mean_charges_e": {"Fe": 2.04, "H": 0.65, "C": 1.75, "P": 3.89, "O": -1.37}, "charges_of_unlike_sites_e": {"O1": -1.5, "O2": -1.25, "O3": -1.5, "O4": -1.51, "O5": -1.24, "O6": -1.21, "O7": -1.47, "O8": -1.23}, "mean_basin_volumes_Å3": {"Fe": 7.6, "H": 1.7, "C": 4.6, "P": 2.8, "O": 15.8}}, "ground_state": {"method": "r²SCAN+U+rVV10", "program": "our DFT code", "energy_above_hull_meV_per_atom": 23, "magnetic_order": "antiferromagnetic"}, "run_times": {"this_property": ["Our DFT code, r²SCAN+U+rVV10 single point with Bader charges (64 atoms, 72 k-points, spin-polarised): 3.1 min on 16 vCPUs (AMD EPYC)."]}}